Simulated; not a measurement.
{"series": "Guests making the same hops into vacancies of amorphous W₂C, in which only the guest changes", "guest": "Ru", "host": "amorphous W₂C", "what": "One Ru atom on a site of W, hopping into a vacancy of that site's element beside it. A real glass needn't diffuse by vacancies, which can close up, above all when it's warm.", "method": "Plane-wave PAW DFT in our DFT code, in neutral cells at the host's own lattice, with a Gaussian smearing of 0.1 eV and no vibrational terms. r²SCAN relaxed the atoms to about 0.025 eV/Å, and ran climbing-image elastic bands to 0.06, at the one k-point (¼, ¼, ¼) and without the program's default test that a top has only one unstable direction. Its energies are single points with a search for lower electronic states, on a shifted 2×2×2 mesh, with a smooth cutoff centred on 510 eV, and are extrapolated to no smearing. PBEsol and RPBE have the same structures, scaled to the host's volume in that functional, with no relaxation or search of their own, so a very low barrier can come out negative. They start from r²SCAN's state, or for a foreign guest from V to Ni afresh, with a moment on it.", "search": "The learned potential PET-MAD-S 1.6 tried 24 random vacancies, each with up to three of its nearest like atoms. 24 stayed open at both ends of a hop with a barrier, and each took its easiest such hop. r²SCAN ran 12 of them for the host's own atom, and these are among those that it confirmed. So they aren't a fair sample of all its sites, and probably favour that atom over a guest. A guest starts from that atom's band. The potential also relaxed three bowed paths for it, and r²SCAN ran the lowest that went another way, if that was about as low. Other neighbours' hops, and the vacancy's way back round the guest, weren't tried.", "definitions": "The substitution energy is that of exchanging a host atom for the guest, with both elements as reservoirs. It and the binding count from any lower state to which the host relaxed once its atom was put back (host_settled_by_eV). A vacancy's formation energy is against its own element too. The binding is positive where the guest makes the vacancy cheaper to form. The barrier is the path's top over its start. The activation over the host's own atom is the guest's barrier, less that atom's on the same hop and less the binding. An element's reference is its crystal, relaxed in each functional: hexagonal close-packed Ru; body-centred cubic W. A rate is (kT/h) exp(−barrier/kT), with that prefactor assumed, for a guest that is already at the start. It ignores the hop back, and so is no rate of diffusion. Neighbours lie within 0.45 Å of the sum of the two covalent radii. Charges and volumes are Bader's, and are null where the program warned of unstable basins at or beside the guest, and for Be, whose charges proved erratic. Moments are Hirshfeld's, and in a host that is otherwise no magnet a small one on the cell alone may be an artefact. atoms_near lists those within 3.6 Å of the guest, by their x, y and z from it in Å. band is at the one k-point, and gives each image's distance of the guest from its start in Å, and its energy in eV. Of the other bands, an unfinished one was usually stopped as too high, so its top is no saddle, and one to no well ends under 0.05 eV below its top. band's_warnings are the program's own codes. estimated_change_at_a_relaxed_volume_eV comes from the pressures and the bulk modulus, and isn't included in any value.", "lab_check": "This sort of host hasn't been checked. In metallic glasses, changes between guests in the main method's mean activation over the host's own atom missed those in measured activation energies of diffusion by 105% of their size.", "known_errors": "Sites differ, and one guest's barriers in one host scatter by a median 60% of their mean. A missed path leaves a barrier too high. Twice as many bowed paths from another seed moved 48 barriers by a mean of 0.000 eV (0.0% of their mean size). Going from the one k-point to the mesh moved 1309 barriers of voids and vacancies by a mean of 0.05 eV (5% of their mean size), and a 3×3×3 mesh then moved 16 voids' barriers by a mean of 0.02 eV (1% of their mean size). VASP's r²SCAN, on the same structures, differed from 23 barriers by a mean of 0.005 eV (0.5% of their mean size). The test of a top's order left 13 voids' barriers unchanged, 12 of them in metallic glasses. Three more, in trial cells of nitrides, gave no comparison, as the repeat found a lower start. No larger cell was tried.", "the_host": {"cells": "3 periodic cells with no surface, chosen from four or five for a low energy and no strong Bragg peak, though so small a cell can be partly ordered or demixed. Learned potentials quenched them from the melt (NEP89, under 1 GPa, at about 200 and 800 K/ps). The learned PET-MAD-S 1.6 annealed each briefly and kept whichever of 510 or more local disturbances, swaps of unlike atoms among them, lowered it, and r²SCAN relaxed it to about zero stress. Such a glass can still settle further, and a deposited film can be more porous, less pure or crystalline.", "atoms_in_a_cell": {"C": 36, "W": 72}, "in_r²SCAN_without_spin": {"density_g_cm3": 16.52, "one_cell's_rough_bulk_modulus_GPa": 310, "states_at_the_Fermi_level_per_eV_and_atom": 0.44, "mean_Bader_charges_e": {"C": -1.6, "W": 0.8}}}, "over_the_hops": {"on_W_sites": {"substitution_energy_eV": {"count": 4, "mean": {"r²SCAN": 0.08, "PBEsol": 0.19, "RPBE": 0.08}, "r²SCAN's_range": [-0.46, 0.44], "r²SCAN's_standard_error": 0.21, "methods'_agreement_beyond_0.05_eV": {"on_each_member's_sign": {"agree": 3, "disagree": 1}, "on_each_pair's_order": {"agree": 5, "disagree": 0, "too_close_to_tell": 1}}}, "binding_to_the_vacancy_eV": {"count": 4, "mean": {"r²SCAN": -0.19, "PBEsol": -0.25, "RPBE": -0.18}, "r²SCAN's_range": [-0.41, 0.09], "r²SCAN's_standard_error": 0.11, "methods'_agreement_beyond_0.05_eV": {"on_each_member's_sign": {"agree": 2, "disagree": 0, "too_close_to_tell": 2}, "on_each_pair's_order": {"agree": 5, "disagree": 0, "too_close_to_tell": 1}}}, "barrier_eV": {"count": 4, "mean": {"r²SCAN": 0.62, "PBEsol": 0.58, "RPBE": 0.57}, "r²SCAN's_range": [0.43, 1.09], "r²SCAN's_standard_error": 0.16, "methods'_agreement_beyond_0.05_eV": {"on_each_member's_sign": {"agree": 4, "disagree": 0}, "on_each_pair's_order": {"agree": 3, "disagree": 0, "too_close_to_tell": 3}}}, "activation_over_the_host's_own_atom_eV": {"count": 4, "mean": {"r²SCAN": -0.03, "PBEsol": 0.05, "RPBE": -0.06}, "r²SCAN's_range": [-0.68, 0.47], "r²SCAN's_standard_error": 0.28, "methods'_agreement_beyond_0.05_eV": {"on_each_member's_sign": {"agree": 4, "disagree": 0}, "on_each_pair's_order": {"agree": 5, "disagree": 1}}}}}, "hops": [{"hop": 1, "cell": 2, "between_sites_of": "W", "barrier_eV": {"r²SCAN": 0.54, "PBEsol": 0.47, "RPBE": 0.5}, "end_over_start_eV": {"r²SCAN": -0.59, "PBEsol": -0.6, "RPBE": -0.53}, "substitution_energy_eV": {"r²SCAN": 0.4, "PBEsol": 0.55, "RPBE": 0.42}, "binding_to_the_vacancy_eV": {"r²SCAN": -0.1, "PBEsol": -0.11, "RPBE": -0.04}, "activation_over_the_host's_own_atom_eV": {"r²SCAN": -0.68, "PBEsol": -0.66, "RPBE": -0.71}, "barrier_of_the_host's_own_atom_eV": {"r²SCAN": 1.32, "PBEsol": 1.24}, "vacancy's_formation_energy_with_no_guest_eV": {"r²SCAN": 1.78, "PBEsol": 2.27, "RPBE": 1.76}, "log10_of_the_hop's_rate_per_s": {"100 °C": {"r²SCAN": 5.6, "PBEsol": 6.5, "RPBE": 6.1, "spread": 0.9}, "400 °C": {"r²SCAN": 9.1, "PBEsol": 9.6, "RPBE": 9.4, "spread": 0.5}}, "in_r²SCAN": {"with_no_vacancy": {"distance_from_the_site_Å": 0.1, "neighbours": {"C": {"count": 4, "shortest_Å": 2.06, "mean_Å": 2.18}, "W": {"count": 10, "shortest_Å": 2.79, "mean_Å": 2.95}}, "charge_e": 0.26, "volume_Å³": 14.4, "moment_μB": 0.0}, "at_the_start": {"neighbours": {"C": {"count": 3, "shortest_Å": 2.04, "mean_Å": 2.17}, "W": {"count": 11, "shortest_Å": 2.8, "mean_Å": 3.11}}, "charge_e": 0.28, "volume_Å³": 16.4, "moment_μB": 0.0, "atoms_near": "C -0.78 -1.72 0.77; C -0.76 1.95 -0.11; C 2.09 -1.06 -0.44; C 0.23 -0.27 -2.71; W -0.41 1.67 -2.21; W 2.07 0.69 -1.90; W 1.21 2.64 0.11; W 1.06 -2.63 0.91; W -2.67 1.20 -0.68; W -2.73 -1.09 0.62; W 1.22 -2.04 -2.02; W -1.96 -0.85 -2.29; W 3.30 0.40 0.53; W -1.04 -1.82 2.79; W -1.09 -3.25 -0.69"}, "at_the_top": {"neighbours": {"C": {"count": 2, "shortest_Å": 2.03, "mean_Å": 2.06}, "W": {"count": 10, "shortest_Å": 2.69, "mean_Å": 3.08}}, "charge_e": 0.22, "volume_Å³": 16.8, "moment_μB": 0.0}, "moving_most_across_the_top": "the guest", "at_the_end": {"neighbours": {"C": {"count": 3, "shortest_Å": 2.1, "mean_Å": 2.14}, "W": {"count": 11, "shortest_Å": 2.91, "mean_Å": 3.07}}, "charge_e": 0.16, "volume_Å³": 16.1, "moment_μB": 0.0}, "jump_Å": 2.66, "neighbours_left_behind": 9, "other_atoms_that_moved_over_1_Å": [], "band": [[0.0, 0.0], [0.4, 0.24], [0.8, 0.61], [1.1, 0.34], [1.3, 0.29], [1.4, 0.18], [1.6, 0.23], [1.9, 0.03], [2.0, -0.22], [2.2, -0.26], [2.7, -0.56]], "other_bands'_tops_eV": ["0.62"], "moved_with_spin": false, "rise_in_the_cell's_pressure_from_start_to_top_GPa": -0.59, "estimated_change_at_a_relaxed_volume_eV": {"barrier": -0.02}}}, {"hop": 2, "cell": 2, "between_sites_of": "W", "barrier_eV": {"r²SCAN": 1.09, "PBEsol": 0.91, "RPBE": 0.97}, "end_over_start_eV": {"r²SCAN": 0.02, "PBEsol": -0.09, "RPBE": 0.01}, "substitution_energy_eV": {"r²SCAN": -0.05, "PBEsol": 0.12, "RPBE": -0.06}, "binding_to_the_vacancy_eV": {"r²SCAN": -0.41, "PBEsol": -0.46, "RPBE": -0.44}, "activation_over_the_host's_own_atom_eV": {"r²SCAN": 0.47, "PBEsol": 0.42, "RPBE": 0.44}, "barrier_of_the_host's_own_atom_eV": {"r²SCAN": 1.02, "PBEsol": 0.95, "RPBE": 0.97}, "vacancy's_formation_energy_with_no_guest_eV": {"r²SCAN": -0.14, "PBEsol": 0.26, "RPBE": -0.09}, "log10_of_the_hop's_rate_per_s": {"100 °C": {"r²SCAN": -1.8, "PBEsol": 0.6, "RPBE": -0.2, "spread": 2.4}, "400 °C": {"r²SCAN": 5.0, "PBEsol": 6.3, "RPBE": 5.9, "spread": 1.3}}, "in_r²SCAN": {"with_no_vacancy": {"distance_from_the_site_Å": 0.5, "neighbours": {"C": {"count": 2, "shortest_Å": 2.27, "mean_Å": 2.35}, "W": {"count": 10, "shortest_Å": 2.55, "mean_Å": 2.77}}, "charge_e": -0.48, "volume_Å³": 14.6, "moment_μB": 0.0}, "at_the_start": {"neighbours": {"C": {"count": 3, "shortest_Å": 2.14, "mean_Å": 2.31}, "W": {"count": 9, "shortest_Å": 2.58, "mean_Å": 2.81}}, "charge_e": -0.2, "volume_Å³": 15.1, "moment_μB": 0.0, "atoms_near": "C -1.86 -0.99 -0.39; C 2.14 0.20 0.24; W 1.11 -0.65 2.24; W 1.67 0.60 -1.88; C 0.74 -1.30 -2.14; W -0.51 2.48 -1.01; C -0.28 -2.19 1.63; W -1.20 -0.57 -2.46; W -1.08 1.74 1.93; W -2.69 0.83 -0.35; W -2.09 -1.07 1.74; W 1.78 2.30 0.66; W -1.08 -2.88 -0.27; C -0.06 3.25 1.02"}, "at_the_top": {"neighbours": {"C": {"count": 4, "shortest_Å": 2.08, "mean_Å": 2.17}, "W": {"count": 8, "shortest_Å": 2.53, "mean_Å": 2.95}}, "charge_e": 0.31, "volume_Å³": 14.8, "moment_μB": 0.0, "atoms_near": "C 0.32 0.01 -2.05; C -2.08 0.11 -0.26; C -0.60 -0.89 1.98; C 1.67 1.47 0.45; W -1.55 -2.01 0.07; W 0.51 0.91 2.41; W 1.20 1.91 -1.59; W -1.61 0.88 -2.21; W -2.41 0.20 1.77; W 0.82 -2.47 1.80; W 2.20 -0.92 -2.31; W -0.58 -1.85 -2.74"}, "moving_most_across_the_top": "the guest", "at_the_end": {"neighbours": {"C": {"count": 3, "shortest_Å": 2.09, "mean_Å": 2.19}, "W": {"count": 8, "shortest_Å": 2.7, "mean_Å": 2.83}}, "charge_e": -0.1, "volume_Å³": 15.5, "moment_μB": 0.0}, "jump_Å": 2.34, "neighbours_left_behind": 7, "other_atoms_that_moved_over_1_Å": [], "band": [[0.0, 0.0], [0.1, 0.08], [0.6, 0.42], [1.0, 1.03], [1.4], [1.8, 1.23], [2.1, 0.63], [2.3, 0.21], [2.3, 0.05]], "moved_with_spin": false, "rise_in_the_cell's_pressure_from_start_to_top_GPa": -0.17, "estimated_change_at_a_relaxed_volume_eV": {"barrier": -0.01}}}, {"hop": 3, "cell": 3, "between_sites_of": "W", "barrier_eV": {"r²SCAN": 0.43, "PBEsol": 0.47, "RPBE": 0.36}, "end_over_start_eV": {"r²SCAN": -0.91, "PBEsol": -0.86, "RPBE": -0.9}, "substitution_energy_eV": {"r²SCAN": -0.46, "PBEsol": -0.36, "RPBE": -0.42}, "binding_to_the_vacancy_eV": {"r²SCAN": -0.33, "PBEsol": -0.45, "RPBE": -0.29}, "activation_over_the_host's_own_atom_eV": {"r²SCAN": 0.4, "PBEsol": 0.59, "RPBE": 0.29}, "barrier_of_the_host's_own_atom_eV": {"r²SCAN": 0.36, "PBEsol": 0.34, "RPBE": 0.36}, "vacancy's_formation_energy_with_no_guest_eV": {"r²SCAN": 1.84, "PBEsol": 2.07, "RPBE": 1.82}, "log10_of_the_hop's_rate_per_s": {"100 °C": {"r²SCAN": 7.1, "PBEsol": 6.5, "RPBE": 8.0, "spread": 1.5}, "400 °C": {"r²SCAN": 9.9, "PBEsol": 9.6, "RPBE": 10.4, "spread": 0.8}}, "in_r²SCAN": {"with_no_vacancy": {"distance_from_the_site_Å": 0.1, "neighbours": {"C": {"count": 2, "shortest_Å": 2.07, "mean_Å": 2.1}, "W": {"count": 10, "shortest_Å": 2.47, "mean_Å": 2.93}}, "charge_e": -0.2, "volume_Å³": 15.8, "moment_μB": 0.0}, "at_the_start": {"neighbours": {"C": {"count": 2, "shortest_Å": 2.05, "mean_Å": 2.09}, "W": {"count": 8, "shortest_Å": 2.64, "mean_Å": 3.02}}, "charge_e": 0.08, "volume_Å³": 17.5, "moment_μB": 0.0, "atoms_near": "C 1.19 -1.65 0.30; C -0.21 -0.03 -2.11; W -1.53 -1.56 -1.47; W 1.90 -0.29 1.93; W 2.55 -0.95 -1.11; W -0.43 -2.72 1.05; C 1.68 1.75 1.71; W 2.46 1.71 -0.20; W -2.50 -1.03 1.42; W -1.57 1.63 -2.45; C -3.23 -0.70 -0.50; W -0.59 -0.25 3.43; C -0.56 -3.35 -1.00; W 1.14 1.36 -3.08; C -2.08 2.73 0.96"}, "at_the_top": {"neighbours": {"C": {"count": 1, "shortest_Å": 2.08, "mean_Å": 2.08}, "W": {"count": 9, "shortest_Å": 2.64, "mean_Å": 3.11}}, "charge_e": 0.02, "volume_Å³": 18.1, "moment_μB": 0.0}, "moving_most_across_the_top": "the guest", "at_the_end": {"neighbours": {"C": {"count": 2, "shortest_Å": 2.05, "mean_Å": 2.07}, "W": {"count": 10, "shortest_Å": 2.76, "mean_Å": 3.02}}, "charge_e": -0.01, "volume_Å³": 18.5, "moment_μB": 0.0}, "jump_Å": 2.14, "neighbours_left_behind": 7, "other_atoms_that_moved_over_1_Å": [], "band": [[0.0, 0.0], [0.2, 0.06], [0.7, 0.39], [1.3, 0.1], [1.7, -0.22], [2.0, -0.8], [2.1, -1.02]], "moved_with_spin": false, "rise_in_the_cell's_pressure_from_start_to_top_GPa": 0.22, "estimated_change_at_a_relaxed_volume_eV": {"barrier": 0.01}}}, {"hop": 4, "cell": 3, "between_sites_of": "W", "barrier_eV": {"r²SCAN": 0.44, "PBEsol": 0.48, "RPBE": 0.45}, "end_over_start_eV": {"r²SCAN": -0.75, "PBEsol": -0.57, "RPBE": -0.62}, "substitution_energy_eV": {"r²SCAN": 0.44, "PBEsol": 0.46, "RPBE": 0.38}, "binding_to_the_vacancy_eV": {"r²SCAN": 0.09, "PBEsol": 0.02, "RPBE": 0.07}, "activation_over_the_host's_own_atom_eV": {"r²SCAN": -0.31, "PBEsol": -0.14, "RPBE": -0.27}, "barrier_of_the_host's_own_atom_eV": {"r²SCAN": 0.66, "PBEsol": 0.6, "RPBE": 0.65}, "vacancy's_formation_energy_with_no_guest_eV": {"r²SCAN": 0.94, "PBEsol": 1.28, "RPBE": 0.91}, "log10_of_the_hop's_rate_per_s": {"100 °C": {"r²SCAN": 6.9, "PBEsol": 6.4, "RPBE": 6.8, "spread": 0.5}, "400 °C": {"r²SCAN": 9.9, "PBEsol": 9.6, "RPBE": 9.8, "spread": 0.3}}, "in_r²SCAN": {"with_no_vacancy": {"distance_from_the_site_Å": 0.2, "neighbours": {"C": {"count": 3, "shortest_Å": 2.13, "mean_Å": 2.15}, "W": {"count": 13, "shortest_Å": 2.67, "mean_Å": 3.04}}, "charge_e": 0.01, "volume_Å³": 14.2, "moment_μB": 0.0}, "at_the_start": {"neighbours": {"C": {"count": 3, "shortest_Å": 2.08, "mean_Å": 2.1}, "W": {"count": 11, "shortest_Å": 2.7, "mean_Å": 3.02}}, "charge_e": 0.16, "volume_Å³": 15.1, "moment_μB": 0.0, "atoms_near": "C -1.22 -0.91 1.42; C 2.00 -0.54 0.24; C 0.33 1.83 -1.03; W -1.07 -2.47 -0.17; W 2.30 1.56 -0.16; W -0.18 2.66 0.82; W 1.81 0.04 2.25; W -1.93 -0.64 -2.09; W 0.66 0.72 -2.76; W 1.45 -2.48 0.66; W -0.84 0.44 2.94; W 2.64 -1.27 -1.60; W -1.57 2.20 -2.04; C -3.05 0.88 -1.32; W -0.09 -2.21 2.70; C 2.69 0.69 -2.28"}, "at_the_top": {"neighbours": {"C": {"count": 3, "shortest_Å": 2.08, "mean_Å": 2.28}, "W": {"count": 8, "shortest_Å": 2.58, "mean_Å": 2.91}}, "charge_e": 0.12, "volume_Å³": 15.9, "moment_μB": 0.0, "atoms_near": "C -0.73 -1.27 1.48; C 0.90 1.60 -1.09; W 0.35 2.41 0.87; C 2.44 -0.92 0.27; C -2.43 0.51 -1.19; W -0.56 -2.73 -0.11; W -1.49 -1.06 -2.18; W -1.01 1.86 -1.97; W 2.73 1.14 -0.16; W 1.17 0.31 -2.71; W -0.33 0.09 3.00; W 2.29 -0.33 2.23; W 2.03 -2.90 0.66"}, "moving_most_across_the_top": "the guest", "at_the_end": {"neighbours": {"C": {"count": 2, "shortest_Å": 1.99, "mean_Å": 2.03}, "W": {"count": 9, "shortest_Å": 2.46, "mean_Å": 2.97}}, "charge_e": -0.05, "volume_Å³": 16.4, "moment_μB": 0.0}, "jump_Å": 2.45, "neighbours_left_behind": 8, "other_atoms_that_moved_over_1_Å": [], "band": [[0.0, 0.0], [0.6, 0.47], [1.1, -0.05], [1.4, -0.4], [1.7, -0.4], [2.1, -0.52], [2.5, -0.71]], "moved_with_spin": false, "rise_in_the_cell's_pressure_from_start_to_top_GPa": -0.24, "estimated_change_at_a_relaxed_volume_eV": {"barrier": -0.01}}}], "run_times": ["r²SCAN relaxations and elastic bands in our DFT code, for a hop into a vacancy, 7 runs (107 atoms): 27 to 54 s each on one H200.", "searches for lower electronic states, and single points in r²SCAN, PBEsol and RPBE, in our DFT code, 15 runs (107 to 108 atoms): 27 to 98 s each on one H200.", "a search for paths on the learned potential PET-MAD-S 1.6, 4 runs (107 atoms): 444 to 742 s each on 4 vCPUs (AMD EPYC, Intel Xeon).", "r²SCAN relaxations and elastic bands in our DFT code, for a hop into a vacancy (107 atoms): 1,777 s on 16 vCPUs (AMD EPYC).", "r²SCAN relaxations in our DFT code, of a guest on the host's site, 4 runs (108 atoms): 129 to 149 s each on 8 vCPUs (AMD EPYC).", "r²SCAN relaxation of an element's crystal in our DFT code, 2 runs (1 to 2 atoms): 9 to 12 s each on 8 vCPUs (AMD EPYC).", "PBEsol relaxation of an element's crystal in our DFT code, 2 runs (1 to 2 atoms): 7 to 9 s each on 8 vCPUs (AMD EPYC).", "RPBE relaxation of an element's crystal in our DFT code, 2 runs (1 to 2 atoms): 8 s each on 8 vCPUs (AMD EPYC)."]}